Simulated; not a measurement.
{"formula": "V6RhAu", "space_group": "Pm-3", "property": "relaxed structure and formation energy", "method": {"name": "r²SCAN", "program": "our DFT code", "known_error": "On magnetic metals in our tests, it missed measured formation enthalpies by 0.08 eV per atom and volumes by 2% on average. Its competing phases and elements may have used any of our builds. Put on one zero, their energies agreed within 0.13 meV per atom in nine of ten, but about one magnetic run in fifty ended in another state."}, "notes": ["A learned potential took the relaxation's first steps, and DFT finished it. No distortion of lower symmetry was looked for, except any that an order of spins or orbitals brings, so the crystal may be unstable against one.", "The values with spin–orbit coupling rest on a further run, with no atom moved and the spins started along c. All the others leave it out. In our tests on six compounds, our DFT code and VASP differed by 0.01 eV per atom on average in the coupling's effect on the formation energy.", "The hull is built from a list of measured and predicted phases of these elements, in the same method. Most of those were relaxed by a learned potential and then loosely by DFT, which in a few left the potential's cell as it was.", "In our tests the cohesive energies of 22 transition metals missed by 0.4 eV per atom on average, and a compound carries its elements' errors in proportion.", "The states at the Fermi level are averaged over about 0.1 eV.", "The formation energy is relative to bcc V, fcc Rh and fcc Au.", "Our list of phases has no other structure of this formula, so none was compared.", "r²SCAN can give a metal moments that are too large, or that the real one lacks, and can choose the wrong order."], "values": {"formation_energy_eV_per_atom": -0.219, "energy_above_hull_meV_per_atom": 24, "cohesive_energy_eV_per_atom": 4.83, "band_gap_eV": 0.0, "states_at_fermi_level_per_eV_per_atom": 1.05, "unenhanced_sommerfeld_coefficient_mJ_per_K2_per_mol_of_atoms": 2.47, "density_g_per_cm3": 9.06, "volume_Å3_per_atom": 13.87, "magnetic_order": "antiferromagnetic", "kind_of_order_is_decided_in_this_method": true, "net_moment_μB_per_formula_unit": 0.0, "formation_energy_with_spin_orbit_eV_per_atom": -0.239, "band_gap_with_spin_orbit_eV": 0.0, "states_at_fermi_level_with_spin_orbit_per_eV_per_atom": 1.06, "dimensions_of_bonding": 3, "is_polar": false, "nearest_neighbours_Å": {"V–V": 2.35, "V–Rh": 2.67, "V–Au": 2.7}, "neighbours": {"V": "10 V (1 at 2.35, 1 at 2.46 and 8 at 2.94 Å), 2 Rh at 2.67 Å and 2 Au at 2.70 Å", "Rh": "12 V at 2.67 Å [icosahedron]", "Au": "12 V at 2.70 Å [icosahedron]"}, "lowest_mixture_of_other_formulas": [{"formula": "V3Au", "space_group": "Pm-3n", "share_of_atoms": 0.5, "formation_energy_eV_per_atom": -0.121, "structure_is_from": "the Materials Project"}, {"formula": "V3Rh", "space_group": "Pm-3n", "share_of_atoms": 0.5, "formation_energy_eV_per_atom": -0.365, "structure_is_from": "the Materials Project"}], "energy_above_that_mixture_meV_per_atom": 24}, "structure": {"cell": {"a": 4.805}, "sites": [["V", "6f", 0.2443, 0, 0.5], ["Rh", "1a", 0, 0, 0], ["Au", "1b", 0.5, 0.5, 0.5]], "relaxed_in": "r²SCAN", "before_relaxation": {"source": "a calculated one, made by putting other elements into a structure from the Materials Project or the Crystallography Open Database and relaxing it with the learned potential PET-OMat", "space_group": "Pm-3", "cell": {"a": 4.824}, "sites": [["V", "6f", 0.2442, 0, 0.5], ["Rh", "1a", 0, 0, 0], ["Au", "1b", 0.5, 0.5, 0.5]]}}, "run_times": {"relaxation_and_ground_state": ["The learned potential PET-OMat, first guess at the structure, which DFT may not use (8 atoms): 10 s on 4 vCPUs (AMD EPYC).", "Our DFT code, r²SCAN single point, 12 runs (8 atoms): from 7 s (432 k-points, light settings) to 35 s (432 k-points, spin-polarised, light settings) on 4 vCPUs (AMD EPYC), summing to 4.3 min.", "Our DFT code, r²SCAN single point, 8 runs (spin-polarised): from 13 s (16 atoms, 6×6×6 k-mesh, light settings) to 35 s (8 atoms, 432 k-points, light settings) on 16 vCPUs (AMD EPYC), summing to 3.1 min.", "Our DFT code, r²SCAN relaxation, 3 runs (8 atoms, 432 k-points, spin-polarised): from 10 s (4 steps) to 35 s (6 steps) on 16 vCPUs (AMD EPYC), summing to 58 s.", "Our DFT code, r²SCAN single point with band energies (8 atoms, 768 k-points, bands at 524 k-points, spin-polarised): 54 s on 16 vCPUs (AMD EPYC).", "Our DFT code, r²SCAN single point with density of states (8 atoms, 180 k-points, 1,440-point k-mesh for the density of states, spin-polarised): 27 s on 16 vCPUs (AMD EPYC).", "Our DFT code, r²SCAN+SOC single point with density of states (8 atoms, 180 k-points, 1,440-point k-mesh for the density of states): 85 s on 16 vCPUs (AMD EPYC).", "Together these used 2.1 vCPU-hours."]}}